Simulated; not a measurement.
{"material": "amorphous La₉₅Sc₅ oxynitride with 19% N", "family": "amorphous high-κ oxides", "design": {"base": "La", "second": "Sc", "second_percent": 5, "third": null, "third_percent": 0, "fourth": null, "fourth_percent": 0, "nitrogen": 19}, "nominal_atomic_percent": {"La": 40.09, "N": 10.98, "O": 46.82, "Sc": 2.11}, "method": "One cell of this glass, which learned potentials quenched from the melt and DFT then relaxed. One cell's values scatter about the glass's. Springs kept the hot anions from pairing. So fast a quench leaves more disorder than a real glass has, and the composition may really crystallise or unmix. VASP then calculated the cells in r²SCAN+rVV10 at one k-point, without spin. A cell counts as relaxed if no force is over 0.15 eV/Å. A learned potential proposes how the ions follow a strain or a field, and directions in which it slides are pinned. That can leave one cell's modulus a fifth too high. The moduli are Voigt's averages, an upper bound. Neighbours are counted within 1.32 times the cation's usual distance to its three nearest anions, and their means are over the cations. The mean bond length averages each kind of bond's median. The formation energy is from the elements' crystals and molecules, whose runs had their own cutoff and k-meshes, with no correction. The electrons' responses are plain r²SCAN's. The spectrum is of independent electrons on a finer mesh, with the empty bands raised by HSE06's shift. Tauc's line is fitted where α is 30,000 to 200,000 per cm, and no gap is given where it ends well below the cells' lowest transitions. The index is at 633 nm, from ε∞ in a finite field, with that spectrum's dispersion.", "check_against_measurements": {"summary": "Against measurements on dense films and bulk glasses of oxides and oxynitrides, this method's mean error, and its root-mean-square error in a change, were: density 1% low and 5% (45 cases); Young's modulus 18% low and 21% (29 cases); index 1% high and 3% (34 cases); dielectric constant κ 3% low and 37% (76 cases); Tauc gap 13% low and 23% (31 cases, and 1 with no value). Over amorphous materials of all sorts, they were 1% high and 2% for 50 bond lengths, and 1% high and 13% for 53 coordination numbers. No formation energy or thermal conductivity was compared.", "properties": {"density": {"bar": "met", "least_change_taken_as_resolved": "12%"}, "Young's modulus": {"bar": "missed, with an error in a change of 21% (23% among films), against a bar of 11% and 64% for predicting no change", "least_change_taken_as_resolved": "26%"}, "refractive index": {"bar": "missed, with an error in a change of 4.1% among films, against a bar of 3.5% and 19% for predicting no change", "least_change_taken_as_resolved": "7%"}, "dielectric constant κ": {"bar": "missed, with an error in a change of 37% (45% among films), against a bar of 15% and 90% for predicting no change", "least_change_taken_as_resolved": "57%"}, "Tauc gap": {"bar": "missed, with an error in a change of 23%, against a bar of 9% and 39% for predicting no change", "least_change_taken_as_resolved": "26%"}, "mean bond length": {"bar": "missed, with an error in a change of 2.7% among films, against a bar of 2% and 22% for predicting no change", "least_change_taken_as_resolved": "4%"}, "mean coordination number": {"bar": "missed, with an error in a change of 13% (15% among films), against a bar of 10% and 69% for predicting no change", "least_change_taken_as_resolved": "17%"}}}, "known_limit": "In the comparison with measurements, five of nine films with much La or Zr had a calculated κ of 1.6 to 1.8 times the measured one, though two of LaLuO₃ had a third too little. So a rise in κ that comes from adding either may not be real.", "atoms_in_the_cell": {"La": 39, "N": 11, "O": 45, "Sc": 2}, "density_g_per_cm3": 5.835, "youngs_modulus_gpa": 62.763, "mean_coordination": 5.61, "mean_bond_length_angstrom": 2.432, "formation_energy_ev_per_atom": -3.137, "static_dielectric_constant": 23.58, "refractive_index": 2.227, "tauc_gap_ev": 2.841, "bulk_modulus_gpa": 70.324, "shear_modulus_gpa": 23.224, "electronic_dielectric_constant": 4.643, "hse06_gap_between_levels_at_gamma_ev": 2.322, "failures": [], "structure_from_the_learned_potential": {"cubic_cell_side_angstrom": 12.194, "positions_angstrom": {"La": [[5.909, 6.575, 3.882], [4.558, 0.261, 8.111], [4.311, 6.748, 7.322], [0.272, 8.404, 11.923], [8.46, 6.184, 6.44], [3.004, 3.88, 5.108], [0.66, 6.431, 7.592], [10.613, 9.13, 6.801], [6.042, 0.41, 11.65], [8.735, 0.312, 2.194], [5.58, 3.387, 1.763], [2.748, 10.875, 11.685], [10.38, 3.717, 7.63], [3.353, 9.837, 5.557], [6.684, 4.965, 10.157], [2.231, 5.053, 1.914], [12.164, 10.78, 3.292], [1.224, 0.562, 6.303], [12.083, 4.363, 11.274], [5.819, 8.6, 10.208], [2.805, 2.412, 11.569], [1.377, 9.726, 8.772], [8.977, 3.681, 3.271], [6.09, 0.209, 4.588], [6.577, 3.236, 5.706], [8.928, 9.078, 3.452], [3.048, 6.2, 10.918], [9.78, 6.875, 9.646], [6.871, 9.419, 6.554], [3.01, 0.711, 2.813], [11.56, 6.517, 4.093], [11.972, 0.748, 0.506], [5.863, 9.896, 1.844], [8.576, 6.488, 0.708], [11.489, 0.594, 9.39], [8.806, 2.768, 11.853], [0.025, 2.705, 3.354], [9.49, 10.456, 11.688], [9.569, 0.496, 5.927]], "N": [[0.955, 4.784, 3.938], [1.452, 2.63, 1.527], [6.643, 1.328, 7.005], [0.418, 2.005, 10.871], [7.333, 1.859, 1.172], [2.501, 4.972, 7.154], [2.343, 8.702, 10.741], [10.867, 6.518, 6.311], [0.999, 6.267, 0.179], [4.993, 6.445, 9.625], [10.456, 10.82, 1.561]], "O": [[6.032, 5.487, 6.162], [11.702, 11.241, 7.417], [9.693, 5.917, 2.875], [7.594, 7.121, 10.774], [4.109, 5.163, 3.347], [11.712, 8.242, 8.895], [1.858, 1.945, 4.524], [0.157, 2.396, 7.606], [3.9, 4.431, 0.222], [2.179, 8.223, 7.067], [4.534, 11.123, 3.295], [4.887, 2.208, 4.141], [8.672, 8.2, 7.841], [3.767, 0.406, 10.418], [5.328, 8.84, 8.095], [10.331, 2.278, 1.697], [1.527, 11.478, 1.477], [3.034, 1.964, 7.381], [10.149, 8.114, 11.693], [7.438, 10.805, 3.387], [11.342, 0.513, 4.431], [7.177, 4.673, 0.323], [9.823, 4.986, 11.505], [7.532, 11.022, 0.549], [8.961, 10.518, 5.81], [6.936, 4.422, 3.514], [11.181, 8.916, 4.337], [8.521, 5.063, 8.557], [7.036, 2.365, 10.257], [2.642, 11.204, 7.429], [9.567, 1.507, 8.161], [1.866, 11.283, 4.519], [9.023, 3.873, 5.668], [5.208, 11.064, 6.202], [6.706, 11.723, 9.496], [4.928, 10.185, 11.963], [9.878, 0.558, 11.238], [4.331, 1.362, 0.932], [8.212, 1.499, 4.288], [7.149, 7.939, 2.139], [0.25, 10.959, 10.769], [7.799, 7.85, 4.99], [2.114, 4.234, 10.087], [4.947, 8.137, 5.273], [11.545, 5.119, 9.097]], "Sc": [[1.914, 3.358, 8.259], [7.626, 1.146, 8.747]]}}, "structure_relaxed_by_dft": {"cubic_cell_side_angstrom": 12.2, "positions_angstrom": {"La": [[5.931, 6.589, 3.898], [4.548, 0.246, 8.098], [4.322, 6.759, 7.375], [0.335, 8.437, 0.025], [8.453, 6.186, 6.443], [3.008, 3.875, 5.137], [0.65, 6.432, 7.485], [10.557, 9.194, 6.74], [6.046, 0.372, 11.622], [8.743, 0.294, 2.124], [5.615, 3.352, 1.754], [2.758, 10.896, 11.654], [10.396, 3.753, 7.652], [3.338, 9.812, 5.649], [6.718, 5.003, 10.193], [2.276, 5.008, 1.95], [12.169, 10.829, 3.328], [1.219, 0.554, 6.33], [12.104, 4.396, 11.315], [5.927, 8.661, 10.174], [2.823, 2.416, 11.582], [1.264, 9.714, 8.826], [9.007, 3.691, 3.268], [6.113, 0.187, 4.554], [6.566, 3.245, 5.671], [8.958, 9.068, 3.388], [3.047, 6.222, 10.927], [9.843, 6.913, 9.628], [6.867, 9.445, 6.532], [3.033, 0.689, 2.818], [11.585, 6.526, 4.07], [12.002, 0.788, 0.497], [5.887, 9.885, 1.804], [8.637, 6.487, 0.702], [11.433, 0.6, 9.397], [8.792, 2.771, 11.836], [0.043, 2.696, 3.393], [9.597, 10.413, 11.702], [9.533, 0.615, 5.938]], "N": [[0.965, 4.756, 3.981], [1.468, 2.589, 1.546], [6.643, 1.344, 6.974], [0.384, 2.0, 10.867], [7.314, 1.806, 1.112], [2.506, 4.976, 7.179], [2.204, 8.702, 10.813], [10.822, 6.44, 6.238], [1.039, 6.256, 0.299], [5.024, 6.499, 9.683], [10.388, 10.631, 1.661]], "O": [[6.006, 5.487, 6.173], [11.682, 11.266, 7.45], [9.743, 5.92, 2.851], [7.666, 7.156, 10.801], [4.115, 5.212, 3.385], [11.652, 8.269, 8.662], [1.873, 1.933, 4.533], [0.145, 2.408, 7.597], [3.919, 4.414, 0.235], [2.183, 8.21, 7.121], [4.575, 11.135, 3.22], [4.905, 2.174, 4.064], [8.643, 8.227, 7.834], [3.761, 0.422, 10.401], [5.291, 8.9, 8.085], [10.337, 2.292, 1.678], [1.521, 11.419, 1.452], [3.015, 1.978, 7.406], [10.295, 8.07, 11.697], [7.456, 10.797, 3.324], [11.353, 0.545, 4.471], [7.235, 4.665, 0.354], [9.849, 4.974, 11.486], [7.54, 10.959, 0.458], [8.905, 10.642, 5.835], [6.964, 4.432, 3.512], [11.244, 8.931, 4.346], [8.544, 5.087, 8.582], [6.992, 2.398, 10.235], [2.593, 11.192, 7.512], [9.538, 1.555, 8.225], [1.872, 11.257, 4.555], [9.033, 3.78, 5.68], [5.176, 11.091, 6.181], [6.676, 11.753, 9.448], [4.903, 10.164, 11.912], [9.859, 0.557, 11.33], [4.319, 1.327, 0.908], [8.216, 1.484, 4.212], [7.175, 7.926, 2.126], [0.062, 10.973, 10.811], [7.832, 7.872, 4.996], [2.138, 4.239, 10.127], [4.937, 8.135, 5.287], [11.621, 5.166, 9.106]], "Sc": [[1.896, 3.371, 8.288], [7.59, 1.192, 8.74]]}}, "run_times": ["melt and quench on the learned potential PET-MAD-S 1.6 (with VASP's single points, to correct its pressure), 6 runs (97 to 102 atoms): 5,317 to 12,407 s each on 4 vCPUs (AMD EPYC, Intel Xeon).", "r²SCAN+rVV10 relaxation in VASP, 6 runs (97 to 102 atoms): 605 to 7,498 s each on 16 vCPUs (AMD EPYC, Intel Xeon).", "r²SCAN response to a field in VASP, 4 runs (97 to 102 atoms): 3,163 to 8,074 s each on 16 vCPUs (AMD EPYC, Intel Xeon).", "r²SCAN+rVV10 force constants in VASP, 4 runs (97 to 102 atoms): 1,412 to 2,593 s each on 16 vCPUs (AMD EPYC, Intel Xeon).", "r²SCAN+rVV10 elastic constants in VASP, 6 runs (97 to 102 atoms): 2,274 to 4,619 s each on 16 vCPUs (AMD EPYC, Intel Xeon).", "HSE06 levels in VASP, 4 runs (97 to 102 atoms): 450 to 675 s each on 16 vCPUs (AMD EPYC, Intel Xeon).", "r²SCAN optical spectrum in VASP (using only 16 of the vCPUs, for memory), 3 runs (102 atoms): 1,414 to 2,704 s each on 60 vCPUs (AMD EPYC, Intel Xeon).", "r²SCAN optical spectrum in VASP (97 atoms): 2,195 s on 16 vCPUs (AMD EPYC).", "r²SCAN optical spectrum in VASP, with no result as it ran out of memory, 3 runs: 1,262 to 2,539 s each on 16 vCPUs (AMD EPYC, Intel Xeon)."]}